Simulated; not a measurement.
{"formula": "Sr2Mg3ZnGe4", "space_group": "P-4m2", "property": "plasma frequency and Fermi velocity", "method": {"name": "r²SCAN", "program": "The DFT code and BoltzTraP2 26.3.1", "known_error": "In our tests on 28 metals, its plasma frequencies missed the measured ones by 13% in the median and were mostly too high, most of all in the magnets Fe and FeSn, at 1.7 and 2.6 times the measured."}, "notes": ["BoltzTraP2 interpolated the bands from 11160 irreducible k-points. The sums over the Fermi surface are at 300 K, without spin–orbit coupling. The plasma frequency is Drude's, unscreened. All electrons are taken to have one mean free path λ, which isn't calculated. Correlations that make electrons heavier are left out."], "values": {"plasma_frequency_eV": 4.81, "rms_fermi_velocity_1e5_m_per_s": 10.6, "resistivity_times_mean_free_path_1e-16_ohm_m2": 26.0, "lowest_plasma_frequency_eV": 0.7, "highest_plasma_frequency_eV": 5.87, "resistivity_times_mean_free_path_along_best_axis_1e-16_ohm_m2": 17.7, "resistivity_times_mean_free_path_along_worst_axis_1e-16_ohm_m2": 505}, "structure": {"cell": {"a": 4.482, "c": 11.214}, "sites": [["Sr", "2g", 0, 0.5, 0.2474], ["Mg", "1a", 0, 0, 0], ["Mg", "2g", 0, 0.5, 0.6337], ["Zn", "1b", 0.5, 0.5, 0], ["Ge", "1c", 0.5, 0.5, 0.5], ["Ge", "1d", 0, 0, 0.5], ["Ge", "2g", 0, 0.5, 0.8668]], "relaxed_in": "r²SCAN", "starting_structure": "a calculated one from the Alexandria database"}, "ground_state": {"method": "r²SCAN", "program": "dft", "energy_above_hull_meV_per_atom": 73, "magnetic_order": "none"}, "notes_on_the_results": {"notes": ["The plasma frequency is 5.87 eV in the ab plane and 0.70 along c, with a root mean square of 4.81. On their own k-mesh, these sums have 0.18 states per eV and atom at the Fermi level.", "The resistivity times λ is 17.7 × 10⁻¹⁶ Ω m² in the ab plane and 505 along c, with a harmonic mean of 26.0."]}, "run_times": {"this_property": ["r²SCAN single point with band energies (10 atoms, 196 k-points, bands at 50 k-points): 27 s on 4 vCPUs (AMD EPYC).", "r²SCAN single point with band energies, 16 runs (10 atoms, 196 k-points): from 12 s (bands at 105 k-points) to 1.7 min (bands at 2,790 k-points) on 16 vCPUs (AMD EPYC), summing to 12 min.", "BoltzTraP2, band interpolation and Boltzmann transport, 5 runs (10 atoms, 6 bands): from 6 s (50 irreducible k-points) to 17 s (1,518 irreducible k-points) on 4 vCPUs (AMD EPYC), summing to 52 s.", "BoltzTraP2, band interpolation and Boltzmann transport, 2 runs (10 atoms, 6 bands): 98 s (4,125 irreducible k-points) and 16 min (11,160 irreducible k-points) on 32 vCPUs (AMD EPYC).", "Together these used 13 vCPU-hours."]}}